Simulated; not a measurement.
{"formula": "NaMnGe2O6", "space_group": "C2/c", "property": "magnetic ordering temperature, exchange couplings and magnons", "method": {"name": "r²SCAN+U (U = 1.7 eV on Mn) fit to collinear orders' energies, with a classical Monte Carlo", "program": "The DFT code and UppASD 6.0.2", "known_error": "On oxides and fluorides with a U it was mostly too low, and came within a quarter of the measured ordering temperature for 7 of 9 in our first test but only 1 of 11 in a second, where it gave 0.1 to 2 times the measured one, and it was far too high for a ferromagnetic iodide."}, "notes": ["The couplings are from the energies of collinear orders, with the relaxed crystal held. 14 runs were made, in cells of up to 40 atoms. The k-meshes have 24 to 48 points.", "The Curie–Weiss temperature is much rougher than an ordering temperature, and can have the wrong sign where couplings compete.", "A coupling's neighbours are the number of such pairs that an atom of its first site has, on average.", "With the same couplings, quantum spins S would have mean-field and Curie–Weiss temperatures (S + 1)/S times as large as these classical ones.", "With a U the couplings and magnons may still be too strong. Classical spins order too low, which can hide that in the temperature.", "The remaining notes are on the crystal's structure and ground state.", "In our tests on oxides, the gap in r²SCAN with a U missed measured ones by 0.5 eV on average, and was about as often too wide as too narrow.", "r²SCAN+U can choose the wrong magnetic order, or give one to a crystal that really has none."], "structure": {"cell": {"a": 9.854, "b": 8.716, "c": 5.597, "beta": 104.77}, "sites": [["Na", "4e", 0, 0.1967, 0.25], ["Mn", "4e", 0, 0.588, 0.25], ["Ge", "8f", 0.2083, 0.0932, 0.7564], ["O", "8f", 0.1092, 0.419, 0.1535], ["O", "8f", 0.1353, 0.0148, 0.9856], ["O", "8f", 0.1379, 0.2743, 0.6847]], "relaxed_in": "r²SCAN+U (U = 1.7 eV on Mn)", "starting_structure": "a calculated one from the Materials Project"}, "values": {"curie_temperature_K": 28, "mean_field_temperature_K": 40, "curie_weiss_temperature_K": 40, "model_keeps_the_order": true, "magnon_bandwidth_meV": 8.7, "spin_wave_stiffness_meV_Å2": 20, "exchange_stiffness_pJ_per_m": 0.27, "mean_spins_with_what_they_induce_μB": {"Mn": 4.0}, "chief_couplings": [{"pair": "Mn–Mn", "distance_Å": 3.19, "neighbours": 2, "J_meV": 2.59}, {"pair": "Mn–Mn", "distance_Å": 5.6, "neighbours": 2, "J_meV": -0.07}, {"pair": "Mn–Mn", "distance_Å": 5.75, "neighbours": 2, "J_meV": 0.71}, {"pair": "Mn–Mn", "distance_Å": 6.58, "neighbours": 4, "J_meV": 0.87}, {"pair": "Mn–Mn", "distance_Å": 6.86, "neighbours": 2, "J_meV": 0.13}]}, "measured": ["The measured magnetic order is antiferromagnetic, by neutron diffraction, on a powder, at low temperature (Cheng et al., Journal of the American Chemical Society, 2013).", "The measured Néel temperature is 7 K, from magnetisation and specific heat (Cheng et al., Journal of the American Chemical Society, 2013).", "A real order can be non-collinear, or repeat over a longer distance than any of the few arrangements that are calculated."], "ground_state": {"method": "r²SCAN+U", "program": "dft", "energy_above_hull_meV_per_atom": 3, "magnetic_order": "ferromagnetic"}, "notes_on_the_results": {"notes": ["They are fitted to E = −Σ J e·e over pairs of unit vectors, so a positive J favours parallel spins. There are 5 couplings, out to 6.9 Å, which take in those of longer bonds. The fit misses the energies by 0.06 meV per spin, where those energies span 8.7 meV per spin.", "All of one atom's couplings add up to: Mn +10.2 meV.", "In the model this order is stable against every small turn, so no spiral, canting or other order lies lower.", "The magnons are from linear spin-wave theory without anisotropy. Their stiffness is the geometric mean of three principal values that run from 12 to 30 meV Å²."]}, "run_times": {"this_property": ["r²SCAN+U single point, 2 runs (20 atoms, 48 k-points, spin-polarised): 23 to 34 s each on 4 vCPUs (AMD EPYC).", "r²SCAN+U single point, 12 runs (40 atoms, 24 k-points, spin-polarised): 13 to 22 s each on 16 vCPUs (AMD EPYC), summing to 3.2 min.", "UppASD, classical Heisenberg Monte Carlo temperature scan with the model's ground state and spin waves (2 spins and 12 couplings per cell, supercells of some thousands of spins): 16 s on 16 vCPUs (AMD EPYC).", "Together these used 60 vCPU-minutes."]}}